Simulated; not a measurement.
{"formula": "Cu2InAlS4", "space_group": "I-4", "property": "point defect", "of": {"defect": "F on S's site"}, "method": {"name": "r²SCAN supercell at one k-point, searched from several starting structures in PBEsol, corrected for its size, and set against HSE06's band edges", "program": "VASP 6.6.1, with our DFT code for the band edges and the permittivity, and pydefect 0.10.1 for the correction"}, "notes": ["Charges from +1 to −1 were calculated, in a supercell of 48 atoms whose images lie 10.1 Å apart. There, at one mean-value k-point, away from Γ, VASP relaxed eleven defect structures with PBEsol, and then, with r²SCAN, the best at each charge that the defect held. A relaxation stops, often at its first step in the second functional, once it is predicted to gain under 4 meV more in the first or 8 meV in the second, and that gain is counted. One that runs out of steps may have up to 50 meV left. The size correction (after Kumagai and Oba) uses a static permittivity of 9.2 to 9.7 by axis.", "F₂ is taken as no richer than at 1000 K and 1 bar, and all else is at 0 K.", "Only the nearest neighbours are listed, so longer bonds may be left out.", "The remaining notes are on the crystal's structure and ground state.", "r²SCAN puts Cu's and Ag's filled d levels too high, so such a compound's gap is typically 0.6 to 1.1 eV too narrow, and can close."], "caution": "Some of these results are doubtful; see the notes after them.", "values": {"host_band_gap_eV": 2.06, "stable_charges": null, "transition_levels": [{"charges": "+1/0", "above_valence_band_eV": null, "below_conduction_band_eV": null}, {"charges": "0/-1", "above_valence_band_eV": null, "below_conduction_band_eV": null}], "formation_energy_with_fermi_level_at_valence_band_top_eV": {"+1": 0.65, "0": null, "-1": 3.33}, "formation_energy_with_fermi_level_in_mid_gap_eV": null, "growth_for_these_energies": {"favours_the_defect": "most", "chemical_potentials_from_elements_at_0_K_eV": {"F": -4.64, "S": -1.16}, "in_equilibrium_with": ["elemental Cu", "solid CuAlS₂ from the Materials Project", "solid CuInS₂ from the Materials Project", "solid AlF₃ from the Materials Project", "solid InS from the Materials Project"]}, "unpaired_electrons": {"+1": 0, "0": 1, "-1": 0}}, "structure": {"cell": {"a": 5.406, "c": 10.805}, "sites": [["Cu", "2a", 0, 0, 0], ["Cu", "2c", 0, 0.5, 0.25], ["In", "2b", 0, 0, 0.5], ["Al", "2d", 0, 0.5, 0.75], ["S", "8g", 0.2319, 0.2399, 0.8674]], "relaxed_in": "r²SCAN", "starting_structure": "a calculated one from the Materials Project"}, "ground_state": {"method": "r²SCAN", "program": "our DFT code", "energy_above_hull_meV_per_atom": 5, "magnetic_order": "none"}, "notes_on_the_results": {"notes": ["Aligned by the mean electrostatic potential, HSE06's valence-band top lies 0.77 eV below r²SCAN's, and its conduction-band bottom 0.10 eV above r²SCAN's, whose gap is 1.19 eV with the supercell's settings. Unless it is said below, a deep level stays put while those edges move, so its depth changes by that edge's shift.", "The charges' crossing (+1/−1) lies 1.34 eV above the valence-band top.", "At a charge of +1, it has 1 Al at 1.76 Å and 1 In at 2.30 Å, where S had 1 Al at 2.27 Å, 2 Cu at 2.31 Å and 1 In at 2.48 Å (of which 2 Cu are now 3.37 to 3.54 Å away), and lies 0.8 Å off the site. At a charge of −1, it has 1 Al at 1.69 Å, where S had 1 Al at 2.27 Å, 2 Cu at 2.31 Å and 1 In at 2.48 Å (of which 2 Cu are now 2.68 to 3.22 Å away and 1 In is now 2.68 Å away), and lies 1.1 Å off the site, and one In atom has moved 1.0 Å towards the defect's site. At a charge of 0 the defect has the localised electron. 34% of its orbital is on one In, with 27% in all on three S and 6% on one Cu nearby. The In's bond to F, of 2.30 Å, lengthens by 0.18 Å, and its 3 bonds to S, of 2.46 Å, lengthen by between 0.09 and 0.14 Å. The In moves 0.29 Å relative to those neighbours.", "These energies put the crystal 5 meV per atom above its competing phases of other formulas, which is within the functional's error, so it is taken as level with them, which narrows the chemical potentials' range or fixes them.", "The following capture's numbers are only for information, and aren't settled, since the energy of one of its two charges isn't. At a charge of 0 the defect can capture a hole from the valence-band top, which frees 1.20 eV. The atoms then move, by 5.2 amu^½ Å in mass-weighted distance, and give 0.42 eV to phonons, so the emission peaks at 0.78 eV. Of that relaxation, 0.03 eV is the correction for the cell's size, mostly for the ions' polarisation beyond it. The motion and its forces are only those within the cell. By the forces that set off that motion, the phonons' mean energy is 30 meV, and so the Huang–Rhys factor is 14. That makes the band 0.26 eV wide at half its height in the cold, and 0.37 eV at 300 K. The two states' parabolas cross 0.36 eV up, which is the classical barrier to capture without light. Any error in HSE06's gap passes into these energies.", "At a charge of 0 the electron is loosely trapped. In our tests such ones came out up to 1.1 eV deeper than in HSE06, so that charge's energy and levels aren't settled. That charge may be the lowest in mid-gap, so the energy there isn't settled.", "These numbers aren't settled, and are only for information. The charges that came out stable are +1, 0 and −1. With the Fermi level at the valence-band top, the formation energy came out at 1.84 eV at a charge of 0. A localised carrier's energy is from an orbital of the distorted cell without it, and moves with its band edge from r²SCAN to HSE06. Counted from the valence-band top, the runs put the level (+1/0) at 1.20 eV and the level (0/−1) at 1.49 eV. In mid-gap the formation energy came out at 1.68 eV."], "on_the_method": {"known_error": "Twenty donors' levels were 0.15 eV from measured ones on average, but the seven deeper than 0.1 eV were 0.4 off and the worst 1.4; formation energies were 0.5 eV off for Schottky and Frenkel pairs, nearly all in halides, and a like calculation of neutral oxygen vacancies was 0.8 eV off."}}, "run_times": {"this_property": ["Our DFT code, r²SCAN single point (8 atoms, 75 k-points): 6 s on 4 vCPUs (Intel Xeon 6975P-C).", "Our DFT code, HSE06 single point (8 atoms, 5×5×5 k-mesh): 42 s on 16 vCPUs (AMD EPYC).", "Our DFT code, r²SCAN single point with band energies (8 atoms, 128 k-points, bands at 4 k-points): 8 s on 4 vCPUs (AMD EPYC).", "Our DFT code, r²SCAN DFPT Γ-point phonons, permittivity and Born charges with their ground state (8 atoms, 128 k-points, further k-points of its own for the field's response): 32 s on 16 vCPUs (AMD EPYC 9R45).", "pydefect, finite-size charge corrections, 16 runs: 2 to 3 s each on 4 vCPUs (AMD EPYC), summing to 44 s.", "Its runs, timed or not, include those on the perfect crystal, and any on an element, but not those behind its hull of competing phases."]}}